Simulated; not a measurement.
{"formula": "SrZrGeO5", "space_group": "C2/c", "property": "Seebeck coefficient against doping and temperature", "of": {"carriers": "holes"}, "method": {"name": "Boltzmann equation at a constant relaxation time, on r²SCAN's bands with spin–orbit coupling", "program": "The DFT code and BoltzTraP2 26.3.1", "known_error": "In our only tests with gaps over 1 eV in r²SCAN, on three oxides and TiCoSb, whose gaps reach 2.2 eV, it fell short of all 14 measured coefficients, typically by a third."}, "notes": ["BoltzTraP2 interpolated the bands from 362 k-points that symmetry leaves distinct, and misses further points near the edges by about 1 meV.", "Each mass is that of one parabolic band with as many holes and the same conductivity or Seebeck coefficient.", "While one sign of carrier conducts, the coefficient depends on how the relaxation time changes with energy, and not on its length. The second set of values has scattering in proportion to the density of states, which in doped crystals missed measurements by more, nearly always falling short, and sometimes had the wrong sign.", "The highest power factor is sought among the dopings of 10¹⁷ to 10²¹ per cm³ that give the coefficient the carriers' own sign, and leave the Fermi level within 0.5 eV of the gap.", "Doping only moves the Fermi level in the static crystal's bands, which is crude at 10²¹ per cm³. Phonon drag and polarons are left out, and whether the crystal can be so doped or so heated isn't calculated.", "The remaining notes are on the crystal's structure and ground state.", "The gap in r²SCAN is typically 20 to 30% too narrow, by our tests."], "caution": "Some of these results are doubtful; see the notes after them.", "structure": {"cell": {"a": 6.985, "b": 9.364, "c": 7.526, "beta": 113.27}, "sites": [["Sr", "4e", 0, 0.3311, 0.25], ["Zr", "4a", 0, 0, 0], ["Ge", "4e", 0, 0.6822, 0.25], ["O", "4e", 0, 0.0754, 0.25], ["O", "8f", 0.1017, 0.2104, 0.6155], ["O", "8f", 0.184, 0.4344, 0.9128]], "relaxed_in": "r²SCAN", "starting_structure": "a calculated one from the Alexandria database"}, "values": {"net_doping_per_cm3": [1e+18, 1e+19, 1e+20, 1e+21], "seebeck_coefficient_microvolt_per_K": {"300 K": [701, 503, 304, 99], "600 K": [741, 542, 343, 140], "900 K": [771, 572, 374, 174]}, "seebeck_coefficient_with_scattering_by_density_of_states_microvolt_per_K": {"300 K": [694, 496, 303, 110], "600 K": [733, 534, 335, 125], "900 K": [752, 553, 354, 148]}, "seebeck_coefficient_by_axis_microvolt_per_K": {"best conducting": {"300 K": [702, 503, 305, 98], "600 K": [737, 539, 339, 134], "900 K": [763, 565, 366, 164]}, "second": {"300 K": [638, 440, 244, 298], "600 K": [945, 747, 548, 338], "900 K": [924, 726, 527, 317]}, "third": {"300 K": [730, 534, 347, 124], "600 K": [834, 637, 443, 280], "900 K": [902, 705, 507, 312]}}, "conductivity_over_relaxation_time_1e18_per_ohm_m_s": {"300 K": [0.025, 0.25, 2.5, 23], "600 K": [0.02, 0.2, 2.0, 18], "900 K": [0.015, 0.15, 1.4, 13]}, "conductivity_over_relaxation_time_by_axis_1e18_per_ohm_m_s": {"best conducting": {"300 K": [0.075, 0.75, 7.4, 69], "600 K": [0.059, 0.59, 5.9, 52], "900 K": [0.042, 0.42, 4.1, 36]}, "second": {"300 K": [0.00058, 0.0057, 0.052, 0.29], "600 K": [0.00089, 0.009, 0.092, 1.2], "900 K": [0.0015, 0.015, 0.15, 1.7]}, "third": {"300 K": [0.00031, 0.0031, 0.03, 0.28], "600 K": [0.0005, 0.005, 0.05, 0.53], "900 K": [0.00063, 0.0063, 0.064, 0.68]}}, "fermi_level_below_the_valence_band_top_eV": {"300 K": [-0.15, -0.09, -0.03, 0.06], "600 K": [-0.35, -0.23, -0.11, 0.03], "900 K": [-0.57, -0.39, -0.21, -0.02]}, "conductivity_mass_in_electron_masses": {"300 K": [1.1, 1.1, 1.1, 1.2], "600 K": [1.4, 1.4, 1.4, 1.6], "900 K": [1.9, 1.9, 1.9, 2.2]}, "seebeck_mass_in_electron_masses": {"300 K": [5.0, 5.0, 4.9, 3.5], "600 K": [3.4, 3.4, 3.3, 2.8], "900 K": [2.9, 2.8, 2.8, 2.5]}, "highest_power_factor_over_relaxation_time_1e10_W_per_m_K2_s": {"300 K": 33, "600 K": 39, "900 K": 39}, "doping_at_that_power_factor_per_cm3": {"300 K": 4e+20, "600 K": 6e+20, "900 K": 8e+20}, "seebeck_coefficient_at_that_power_factor_microvolt_per_K": {"300 K": 184, "600 K": 192, "900 K": 197}, "gap_of_these_bands_eV": 4.35}, "ground_state": {"method": "r²SCAN", "program": "dft", "energy_above_hull_meV_per_atom": 0, "magnetic_order": "none"}, "notes_on_the_results": {"notes": ["The bands have a gap of 4.35 eV, against a gap of 4.35 eV without spin–orbit coupling.", "Within 0.3 eV of their top, the valence bands have maxima at Γ (one valley) and at a point near k = (0.31, 0, −0.1) (2 valleys, 0.17 eV lower). Here k is in the reciprocal axes of the conventional cell. Valleys with a barrier of under 15 meV between them count as one.", "The values without an axis are for grains of all orientations side by side. In so low a symmetry the axes are the conductivity's principal ones, which are found anew at each doping and temperature. It can conduct under 5% as well along the second and along the third as it does at best, so the coefficient there is of little use."]}, "run_times": {"this_property": ["r²SCAN+SOC single point with band energies, 3 runs (16 atoms, 45 k-points): from 23 s (bands at 55 k-points) to 58 s (bands at 190 k-points) on 16 vCPUs (AMD EPYC), summing to 2.1 min.", "BoltzTraP2, band interpolation and Boltzmann transport (16 atoms, 14 bands, 362 irreducible k-points): 7 s on 4 vCPUs (AMD EPYC).", "BoltzTraP2, band interpolation and search for valleys (16 atoms, 14 bands, 362 irreducible k-points): 3 s on 4 vCPUs (AMD EPYC).", "Together these used 35 vCPU-minutes."]}}